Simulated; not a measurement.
{"formula": "Ca2InAlO5", "space_group": "Cmc2_1", "property": "orbital make-up of the electronic states", "method": {"name": "r²SCAN, with Löwdin's projections of the states", "program": "our DFT code", "known_error": "In our tests on 61 crystals, our DFT code and VASP agreed within 0.05 eV on a centre and 1 point on a share nine times in ten, but another choice of orbitals often changes a share by 10 to 60% of itself, and typically moves a centre by 0.1 eV, or by 0.3 for an early metal's d and 0.7 for a metal's p."}, "notes": ["Our DFT code projects the states on free atoms' orbitals, made orthogonal by Löwdin's method, and our own script averages over energy, so counts and shares are approximate.", "A shell's centre is the mean energy of the middle 80% of its filled states, over all its element's atoms, and its marks are the means around their 10% and 90% points. Its count includes its share of the bonds, so a formally empty shell has one too.", "What a shell has below the lowest energy that is counted, as in the 2s bands of N, O and F, is left out, so its count can be short.", "Energies are from the valence-band top, and states are counted down to −12 eV, or −17 for In 5s. A shell may have gaps between its marks, so its centre is a mean and needn't be a level. Weight in a distant band can pull a mark far out, and the centre too.", "The shares of the highest filled and the lowest empty state are means over any states that are degenerate with them. Those within 0.3 eV can differ, since a flatter band nearby can outweigh that state.", "The empty d shell of Ca is projected on for the shares, and not for the counts.", "The d shell of Ca is wide enough to take in part of the neighbours' states, so its weight in the filled states can be too high.", "These states are calculated without spin–orbit coupling, which would split In 5p.", "The remaining notes are on the crystal's structure and ground state.", "The gap in r²SCAN is typically 20 to 30% too narrow, by our tests."], "caution": "Some of these results are doubtful; see the notes after them.", "values": {"filled_shells": {"In 5s": {"electrons_per_atom": 0.6, "centre_eV": -4.78, "lower_mark_eV": -7.2, "upper_mark_eV": -3.1}, "In 5p": {"electrons_per_atom": 0.8, "centre_eV": -2.85, "lower_mark_eV": -4.2, "upper_mark_eV": -1.4}, "Al 3p": {"electrons_per_atom": 0.7, "centre_eV": -3.36, "lower_mark_eV": -4.8, "upper_mark_eV": -1.8}, "O 2p": {"electrons_per_atom": 5.2, "centre_eV": -1.83, "lower_mark_eV": -4.2, "upper_mark_eV": -0.4}}, "shares_within_0.3_eV_of_the_valence_band_top_percent": {"O 2p": 94, "Ca 3d": 3, "the rest": 3}, "shares_within_0.3_eV_of_the_conduction_band_bottom_percent": {"In 5s": 25, "O 2p": 13, "Ca 3d": 3, "In 5p": 1, "the rest": 57}, "shares_of_the_highest_filled_state_percent": {"O 2p": 95, "Ca 3d": 2, "the rest": 3}, "shares_of_the_lowest_empty_state_percent": {"In 5s": 25, "O 2p": 10, "Ca 3d": 3, "the rest": 62}}, "structure": {"cell": {"a": 3.238, "b": 12.924, "c": 10.395}, "sites": [["Ca", "4a", 0, 0.094, 0], ["Ca", "4a", 0, 0.1472, 0.372], ["In", "4a", 0, 0.2156, 0.6545], ["Al", "4a", 0, 0.4749, 0.2334], ["O", "4a", 0, 0.0447, 0.6563], ["O", "4a", 0, 0.2748, 0.0123], ["O", "4a", 0, 0.3232, 0.2845], ["O", "4a", 0, 0.3802, 0.6815], ["O", "4a", 0, 0.49, 0.8981]], "relaxed_in": "r²SCAN", "starting_structure": "a calculated one from the Alexandria database"}, "ground_state": {"method": "r²SCAN", "program": "our DFT code", "energy_above_hull_meV_per_atom": 56, "magnetic_order": "none"}, "notes_on_the_results": {"notes": ["The rest of the states lies in shells that aren't named, such as most elements' outer s, or in no orbital, as between the atoms. At the conduction-band bottom it is so large that the named shells are a poor description. Most metals' empty p shells aren't projected on, so their neighbours' counts and shares take in part of that weight."]}, "run_times": {"this_property": ["Our DFT code, r²SCAN single point with density of states, 2 runs (18 atoms, 192 k-points, 1,944-point k-mesh for the density of states): 67 to 71 s each on 16 vCPUs (AMD EPYC).", "Of these, the runs added for the analysis of the shells (methods run: r²SCAN) used 19 vCPU-minutes.", "Of these, the runs added for the analysis of the band edges (methods run: r²SCAN) used 18 vCPU-minutes.", "A calculation may also rest on runs that weren't added for it."]}}